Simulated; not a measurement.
{"formula": "WMoB2", "space_group": "Amm2", "property": "electric field gradients and quadrupole couplings", "method": {"name": "r²SCAN", "program": "dft", "known_error": "In our tests on 74 crystals, 83 quadrupole couplings of various elements lay typically 10% from the measured ones, and within 25% four times in five, though small ones can be far off."}, "notes": ["The gradients are for atoms at rest. Vzz is the tensor's principal value of largest size. A coupling is the size of eQVzz/h, for the isotope's tabulated quadrupole moment Q (Stone, IAEA, INDC(NDS)-0833, 2021). A site's number counts its element's sites in the structure's order.", "Spin–orbit coupling is left out, which can move the gradients at and beside W. In our tests it moved some heavy elements' by next to nothing, and Bi's in Bi₂Se₃ by over half.", "We haven't compared a gradient at W with measurement, so the known error doesn't cover it."], "caution": "Some of these results are doubtful; see the notes after them.", "structure": {"cell": {"a": 3.087, "b": 3.155, "c": 8.478}, "sites": [["W", "2a", 0, 0, 0], ["Mo", "2b", 0.5, 0, 0.2891], ["B", "2a", 0, 0, 0.7043], ["B", "2b", 0.5, 0, 0.5831]], "relaxed_in": "r²SCAN", "starting_structure": "a calculated one, made by putting other elements into a structure from the Materials Project or the Crystallography Open Database and relaxing it with the learned potential PET-OMat"}, "values": {"sites": {"W": {"Vzz_1e21_V_per_m2": 3.94, "asymmetry": 0.02}, "Mo": {"Vzz_1e21_V_per_m2": 1.79, "asymmetry": 0.06, "isotope": "95Mo", "quadrupole_coupling_size_MHz": 0.95, "highest_NQR_line_MHz": 0.285}, "B1": {"Vzz_1e21_V_per_m2": -0.23, "asymmetry": 0.12, "Vzz_axis": "along b", "isotope": "11B", "quadrupole_coupling_size_MHz": 0.229, "highest_NQR_line_MHz": 0.115}, "B2": {"Vzz_1e21_V_per_m2": -0.22, "asymmetry": 0.9, "Vzz_axis": "along b", "isotope": "11B", "quadrupole_coupling_size_MHz": 0.218, "highest_NQR_line_MHz": 0.123}}}, "ground_state": {"method": "r²SCAN", "program": "dft", "energy_above_hull_meV_per_atom": 13, "magnetic_order": "none"}, "notes_on_the_results": {"notes": ["By Löwdin's projections, B1's p orbital along the axis of Vzz holds 0.91 electrons, and the two across it 0.86 each on average; B2's p orbital along the axis of Vzz holds 0.92 electrons, and the two across it 0.87 each on average. These counts move charge from anions to cations, so they compare only between sites with like neighbours, and to about 0.03 electron. In our tests an imbalance of under 0.2 electron followed the gradient poorly.", "At W and Mo, a coarser mesh of k-points may change the gradient by up to a quarter, or by 0.04 × 10²¹ V/m² where it is small.", "Where the asymmetry is near 1, Vzz's sign and axis say little.", "The remaining notes are on the crystal's structure and ground state.", "The crystal lies 13 meV per atom above another structure of this formula, one from OQMD in space group I4_1md."]}, "run_times": {"this_property": ["r²SCAN single point with electric field gradients, 2 runs (4 atoms): 10 s (9,438 k-points) and 21 s (23,328 k-points) on 16 vCPUs (AMD EPYC).", "r²SCAN single point (4 atoms, 5,400 k-points): 28 s on 4 vCPUs (AMD EPYC).", "Together these used 10 vCPU-minutes."]}}